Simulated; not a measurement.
{"formula": "ThGeO4", "space_group": "I4_1/a", "property": "spin–orbit splittings at the band edges", "method": {"name": "r²SCAN with spin–orbit coupling", "program": "dft", "known_error": "In our tests on 11 semiconductors with no atom heavier than tellurium, r²SCAN's split-off energies were typically 5% under the measured ones (in Carrier and Wei, arXiv:cond-mat/0403409), while its gaps are usually too narrow, and its spin splittings have had only one test against measurement (Sakano et al., arXiv:1205.3005)."}, "notes": ["The bands, and so the gap, were made self-consistent with spin–orbit coupling, with no atom moved.", "The crystal has an inversion, which with time reversal keeps every level twofold, so no band's spins are split.", "The remaining notes are on the crystal's structure and ground state.", "The gap in r²SCAN is typically 20 to 30% too narrow, by our tests."], "values": {"r²SCAN_gap_without_the_coupling_eV": 4.88, "r²SCAN_gap_with_the_coupling_eV": 4.87, "valence_top_at": "Γ", "conduction_bottom_at": "Γ", "valence_spin_splitting_meV": 0, "valence_spin_splitting_coefficient_α_eV_Å": 0, "conduction_spin_splitting_meV": 0, "conduction_spin_splitting_coefficient_α_eV_Å": 0}, "structure": {"origin_choice": 2, "cell": {"a": 5.152, "c": 11.546}, "sites": [["Th", "4a", 0, 0.25, 0.125], ["Ge", "4b", 0, 0.25, 0.625], ["O", "16f", 0.1486, 0.0044, 0.2962]], "relaxed_in": "r²SCAN", "starting_structure": "a calculated one from the Materials Project"}, "ground_state": {"method": "r²SCAN", "program": "dft", "energy_above_hull_meV_per_atom": 0, "magnetic_order": "none"}, "notes_on_the_results": {"notes": ["Without the coupling, the valence edge at Γ has three levels within 91 meV. With it, the second pair of levels there lies 18 meV lower than the first, and the third 166 meV lower. The closest fit to one threefold level has a split-off energy of 130 meV. That doesn't count as a value, since the fit misses one of the levels by 15 meV.", "Without the coupling, the conduction edge isn't a threefold level that lies clear of the other bands, so it gets no split-off energy."]}, "run_times": {"this_property": ["r²SCAN+SOC single point with band energies (12 atoms, 75 k-points, with a search for the band edges over many further k-points): 13 s on 16 vCPUs (AMD EPYC)."]}}